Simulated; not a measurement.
{"formula": "AgCuF4", "space_group": "C2/c", "property": "orbital make-up of the electronic states", "method": {"name": "r²SCAN+U (U = 3 eV on Cu), with Löwdin's projections of the states", "program": "our DFT code", "known_error": "In our tests on eleven compounds of Cr to Ni, VASP's U, which acts on other orbitals than our DFT code's, gave the d states 1 to 9 points more of the valence edge, in one made the lowest empty state another band's, and moved the d states' centre up by up to 0.4 eV and the anion's p down by up to 0.6 in the five where those were compared, while another choice of orbitals often changes a share by 10 to 60% of itself."}, "notes": ["Our DFT code projects the states on free atoms' orbitals, made orthogonal by Löwdin's method, and our own script averages over energy, so counts and shares are approximate.", "A shell's centre is the mean energy of the middle 80% of its filled states, over all its element's atoms, and its marks are the means around their 10% and 90% points. Its count includes its share of the bonds, so a formally empty shell has one too.", "What a shell has below the lowest energy that is counted, as in the 2s bands of N, O and F, is left out, so its count can be short.", "Energies are from the valence-band top, and states are counted down to −12 eV. A shell may have gaps between its marks, so its centre is a mean and needn't be a level. Weight in a distant band can pull a mark far out, and the centre too.", "The U lowers the filled states of the shell that it acts on and raises the empty ones, so these figures depend on its size.", "The shares of the highest filled and the lowest empty state are means over any states that are degenerate with them. Those within 0.3 eV can differ, since a flatter band nearby can outweigh that state.", "The rest of the states lies in shells that aren't named, such as most elements' outer s, or in no orbital, as between the atoms. Most metals' empty p shells aren't projected on, so their neighbours' counts and shares take in part of that weight.", "The remaining notes are on the crystal's structure and ground state.", "r²SCAN+U can choose the wrong magnetic order, or give one to a crystal that really has none.", "Where Cu is beyond divalent, the gap and the moments can be false: r²SCAN with a U gave both to LaCuO₃, whose films are paramagnetic metals (Wang et al., arXiv:2504.07369, 2025)."], "caution": "The crystal's structure or ground state is in some doubt; see the notes after the results.", "structure": {"cell": {"a": 7.22, "b": 10.409, "c": 5.261, "beta": 132.47}, "sites": [["Ag", "4e", 0, 0.1307, 0.25], ["Cu", "4e", 0, 0.6148, 0.25], ["F", "8f", 0.1473, 0.2623, 0.6629], ["F", "8f", 0.2314, 0.4931, 0.3178]], "relaxed_in": "r²SCAN+U (U = 3 eV on Cu)", "starting_structure": "a calculated one from the Alexandria database"}, "values": {"filled_shells": {"Ag 4d": {"electrons_per_atom": 9.3, "centre_eV": -1.99, "lower_mark_eV": -4.6, "upper_mark_eV": -0.4}, "Cu 3d": {"electrons_per_atom": 9.1, "centre_eV": -2.97, "lower_mark_eV": -5.4, "upper_mark_eV": -1.2}, "F 2p": {"electrons_per_atom": 5.7, "centre_eV": -3.1, "lower_mark_eV": -5.2, "upper_mark_eV": -0.9}}, "shares_within_0.3_eV_of_the_valence_band_top_percent": {"Ag 4d": 52, "F 2p": 41, "Cu 3d": 5, "the rest": 2}, "shares_within_0.3_eV_of_the_conduction_band_bottom_percent": {"Ag 4d": 60, "F 2p": 36, "Cu 3d": 2, "the rest": 2}, "shares_of_the_highest_filled_state_percent": {"Ag 4d": 48, "F 2p": 42, "Cu 3d": 7, "the rest": 3}, "shares_of_the_lowest_empty_state_percent": {"Ag 4d": 65, "F 2p": 30, "Cu 3d": 1, "the rest": 3}}, "ground_state": {"method": "r²SCAN+U", "program": "our DFT code", "energy_above_hull_meV_per_atom": 66, "magnetic_order": "ferrimagnetic"}, "notes_on_the_results": {"notes": ["The remaining notes are on the crystal's structure and ground state.", "The electrons with a U may settle in several states, and this is the lowest that a search found in this cell.", "The crystal has moments on Ag, which has no U, and in our tests on such compounds the gap in r²SCAN+U was typically a third of HSE06's."]}, "run_times": {"this_property": ["Our DFT code, r²SCAN+U single point with density of states (12 atoms, 6×6×6 k-mesh, 12×12×12 k-mesh for the density of states, spin-polarised): 76 s on 16 vCPUs (AMD EPYC)."]}}